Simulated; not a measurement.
{"formula": "CrTa2Se6", "space_group": "C2/m", "property": "surface energy and work function", "of": {"face": "(4 0 -1)", "termination": "Se, with Ta at 1.05 Å beneath it as cut"}, "method": {"name": "r²SCAN+rVV10 on a slab", "program": "dft", "known_error": "In our r²SCAN tests on four faces of Fe and Ni, work functions were 0.25 to 1.0 eV too low, and Fe's mean surface energy matched measurement; other magnets' are untested."}, "notes": ["The slab was started in the crystal's magnetic order, and no other was tried at the face.", "The surface stress is rough: in our test on one face of a metal, it went from 0.8 to 1.9 N/m with the mesh and the thickness.", "Layers, chains or molecules can stay where the learned potential left them, with forces under the limit, so the outer atoms' moves are unsure.", "The moments are sizes, for each element's outermost atoms, however deep those lie. Each is within a sphere whose radius is about 0.4 of its atom's shortest bond, so a change in that bond at the face changes the value by that alone.", "The cut isn't flat, but goes round some atoms.", "The cut breaks 3.9 Ta–Se (2.66 Å) bonds per nm², for the two new faces together.", "The slab is bare and stoichiometric. A learned potential (PET-OMat) chose its cut and starting positions, from which r²SCAN+rVV10 relaxed it. A reconstruction may have been missed, and no other thickness was tried.", "The values leave out spin–orbit coupling.", "The remaining notes are on the crystal's structure and ground state.", "Without a U, r²SCAN+rVV10 can turn an insulating sulfide or selenide with moments into a metal, as r²SCAN did GaV₄S₈ in our tests, though most such metals had no gap in HSE06 either.", "r²SCAN+rVV10 can give a metal moments that are too large, or that the real one lacks, and can choose the wrong order."], "caution": "The crystal's structure or ground state is in some doubt; see the notes after the results.", "values": {"surface_energy_J_per_m2": 0.33, "work_function_eV": 4.85, "tensile_surface_stress_averaged_over_directions_N_per_m": 0.3, "outer_atoms_move_out_from_slab_middle_A": {"Se": -0.07}, "moment_within_spheres_of_topmost_atoms_μB": {"Cr": 2.73}, "their_moment_within_spheres_in_the_crystal_μB": {"Cr": 2.71}}, "structure": {"cell": {"a": 16.171, "b": 3.521, "c": 7.575, "beta": 108.74}, "sites": [["Cr", "2a", 0, 0, 0], ["Ta", "4i", 0.341, 0, 0.6736], ["Se", "4i", 0.1646, 0, 0.082], ["Se", "4i", 0.1677, 0, 0.5831], ["Se", "4i", 0.4962, 0, 0.2376]], "relaxed_in": "r²SCAN+rVV10", "starting_structure": "a calculated one from the Alexandria database", "slab": {"atoms": 27, "thickness_A": 11.8, "surface_cell": {"a": 3.52, "b": 14.81, "gamma": 83.2}}}, "ground_state": {"method": "r²SCAN+rVV10", "program": "dft", "energy_above_hull_meV_per_atom": 10, "magnetic_order": "ferromagnetic", "kind_of_order_is_decided_in_this_method": false}, "notes_on_the_results": {"notes": ["The remaining notes are on the crystal's structure and ground state.", "The magnetic order is undecided, since the lowest states are too close to rank with confidence."]}, "run_times": {"this_property": ["The learned potential PET-OMat, first guess at the structure, which DFT may not use (9 atoms): 7 s on 4 vCPUs (Intel Xeon).", "The learned potential PET-OMat, screening and relaxations of candidate slabs, 3 runs (at most 96 atoms): from 40 s (1 face) to 2.5 min (16 faces) on 16 vCPUs, summing to 4.1 min.", "r²SCAN+rVV10 relaxation in a fixed cell, 3 runs (spin-polarised, cell with vacuum): from 57 s (18 atoms, 44 k-points, 4 steps) to 2.5 min (27 atoms, 33 k-points, 6 steps) on 16 vCPUs (AMD EPYC), summing to 5.1 min.", "r²SCAN+rVV10 single point, 6 runs (spin-polarised): from 64 s (18 atoms, 96 k-points, cell with vacuum) to 2.5 min (27 atoms, 64 k-points, cell with vacuum) on 16 vCPUs (AMD EPYC), summing to 9.3 min.", "Together these used 5.0 vCPU-hours.", "These runs were for 3 cuts of its faces together."]}}